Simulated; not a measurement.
{"formula": "Bi2SnS4", "space_group": "C2/m", "property": "orbital make-up of the electronic states", "method": {"name": "r²SCAN+rVV10, with Löwdin's projections of the states", "program": "our DFT code", "known_error": "In our tests on 61 crystals, our DFT code and VASP agreed within 0.05 eV on a centre and 1 point on a share nine times in ten, but another choice of orbitals often changes a share by 10 to 60% of itself, and typically moves a centre by 0.1 eV, or by 0.3 for an early metal's d and 0.7 for a metal's p."}, "notes": ["Our DFT code projects the states on free atoms' orbitals, made orthogonal by Löwdin's method, and our own script averages over energy, so counts and shares are approximate.", "A shell's centre is the mean energy of the middle 80% of its filled states, over all its element's atoms, and its marks are the means around their 10% and 90% points. Its count includes its share of the bonds, so a formally empty shell has one too.", "Energies are from the valence-band top, and states are counted down to −17 eV. A shell may have gaps between its marks, so its centre is a mean and needn't be a level. Weight in a distant band can pull a mark far out, and the centre too.", "The shares of the highest filled and the lowest empty state are means over any states that are degenerate with them. Those within 0.3 eV can differ, since a flatter band nearby can outweigh that state.", "The rest of the states lies in shells that aren't named, such as most elements' outer s, or in no orbital, as between the atoms.", "These states are calculated without spin–orbit coupling, which would split Bi 6p and Sn 5p, and could mix or swap the make-up of the band edges.", "The remaining notes are on the crystal's structure and ground state.", "The ground state's two gaps alone don't show whether spin–orbit coupling has inverted the bands.", "Without spin–orbit coupling, the gap in r²SCAN+rVV10 of a compound of Pb, Bi or Po can be far wider than the real one, as it is in PbTe and Bi₂Te₃.", "With spin–orbit coupling a gap in r²SCAN+rVV10 is usually too narrow, unless the bands are inverted, so it needn't be nearer the real one than the gap without."], "caution": "The crystal's structure or ground state is in some doubt; see the notes after the results.", "structure": {"cell": {"a": 13.392, "b": 3.996, "c": 14.952, "beta": 116.84}, "sites": [["Bi", "4i", 0.2103, 0, 0.3654], ["Bi", "4i", 0.3456, 0, 0.145], ["Sn", "2a", 0, 0, 0], ["Sn", "2c", 0, 0, 0.5], ["S", "4i", -0.0005, 0, 0.8117], ["S", "4i", 0.1905, 0, 0.6931], ["S", "4i", 0.3308, 0, 0.9591], ["S", "4i", 0.389, 0, 0.5583]], "relaxed_in": "r²SCAN+rVV10", "starting_structure": "a calculated one from the Open Quantum Materials Database"}, "values": {"filled_shells": {"Bi 6s": {"electrons_per_atom": 2.0, "centre_eV": -10.75, "lower_mark_eV": -14.3, "upper_mark_eV": -4.1}, "Bi 6p": {"electrons_per_atom": 2.2, "centre_eV": null, "lower_mark_eV": null, "upper_mark_eV": -2.3}, "Sn 5s": {"electrons_per_atom": 1.9, "centre_eV": -5.35, "lower_mark_eV": -9.3, "upper_mark_eV": -0.3}, "Sn 5p": {"electrons_per_atom": 1.6, "centre_eV": null, "lower_mark_eV": null, "upper_mark_eV": -2.3}, "S 3p": {"electrons_per_atom": 4.7, "centre_eV": -3.08, "lower_mark_eV": -5.9, "upper_mark_eV": -1.2}}, "shares_within_0.3_eV_of_the_valence_band_top_percent": {"S 3p": 63, "Sn 5s": 23, "Bi 6p": 7, "Bi 6s": 2, "Sn 5p": 1, "the rest": 4}, "shares_within_0.3_eV_of_the_conduction_band_bottom_percent": {"Bi 6p": 52, "Sn 5p": 16, "S 3p": 12, "Bi 6s": 1, "the rest": 19}, "shares_of_the_highest_filled_state_percent": {"S 3p": 59, "Sn 5s": 23, "Bi 6p": 10, "Bi 6s": 2, "Sn 5p": 1, "the rest": 6}, "shares_of_the_lowest_empty_state_percent": {"Bi 6p": 62, "S 3p": 11, "Sn 5p": 4, "Bi 6s": 2, "the rest": 21}}, "ground_state": {"method": "r²SCAN+rVV10", "program": "our DFT code", "energy_above_hull_meV_per_atom": 45, "magnetic_order": "none"}, "notes_on_the_results": {"notes": ["Part of Bi 6p lies far down, among the s bands, which pull its lower mark down to −12.7 eV, and can pull its centre too, which comes out at −4.91 eV, so neither is given as a value.", "Part of Sn 5p lies far down, among the s bands, which pull its lower mark down to −13.5 eV, and can pull its centre too, which comes out at −5.12 eV, so neither is given as a value.", "The remaining notes are on the crystal's structure and ground state.", "Another structure of this formula, one built by analogy with a form of PbBi₂S₄, in space group Pnma, lies 23 meV per atom below the crystal."]}, "run_times": {"this_property": ["Our DFT code, r²SCAN+rVV10 single point with density of states (14 atoms, 8×8×8 k-mesh, 15×15×15 k-mesh for the density of states): 2.5 min on 16 vCPUs (AMD EPYC)."]}}